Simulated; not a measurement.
{"formula": "Ag3In(PO4)2", "space_group": "C2/m", "property": "surface energy and band edges", "of": {"face": "(1 1 0)", "termination": "AgO (out of AgPO), with P (out of AgPO) at 1.53 Å and 2 O at 1.99 Å beneath it as cut"}, "method": {"name": "r²SCAN on a slab, with HSE06 for the band edges that are marked so", "program": "dft", "known_error": "In our tests on ten faces, ionisation energies were on average 0.4 eV off in HSE06 and 0.8 in r²SCAN, and up to 1.1 and 1.7 too low (MgO), and seven faces' affinities 0.3 and 0.4 eV off on average, and up to 0.9 and 1.2; the surface energy is untested."}, "notes": ["The cut isn't flat, but goes round some atoms.", "The cut breaks 5.3 Ag–O (2.28 Å) and 5.3 In–O (2.15 Å) bonds per nm², besides 21.1 Ag–O (2.73 to 2.99 Å) contacts, for the two new faces together.", "The slab is bare and stoichiometric. A learned potential (PET-OMat) chose its cut and starting positions, from which r²SCAN relaxed it, with its middle held. A reconstruction may have been missed.", "The remaining notes are on the crystal's structure and ground state.", "r²SCAN puts Cu's and Ag's filled d levels too high, so such a compound's gap is typically 0.8 to 1.5 eV too narrow, and can close."], "caution": "Some of these results are doubtful; see the notes after them.", "values": {"surface_energy_J_per_m2": 0.83, "ionisation_energy_eV": 6.57, "electron_affinity_eV": 4.8, "ionisation_energy_hse06_eV": 7.43, "electron_affinity_hse06_eV": 4.44, "gap_at_face_eV": 1.77, "tensile_surface_stress_averaged_over_directions_N_per_m": 0.7, "outer_atoms_move_out_from_slab_middle_A": {"Ag": -0.27, "O": -0.14}}, "structure": {"cell": {"a": 8.731, "b": 5.52, "c": 7.36, "beta": 94.56}, "sites": [["Ag", "2a", 0, 0, 0], ["Ag", "4i", 0.338, 0, 0.83], ["In", "2c", 0, 0, 0.5], ["P", "4i", 0.3385, 0, 0.2926], ["O", "4i", 0.2383, 0, 0.4528], ["O", "4i", 0.2415, 0, 0.1089], ["O", "8j", 0.0545, 0.274, 0.7032]], "relaxed_in": "r²SCAN", "starting_structure": "a calculated one from the Materials Project", "slab": {"atoms": 70, "thickness_A": 23.3, "surface_cell": {"a": 5.16, "b": 7.36, "gamma": 93.9}}}, "ground_state": {"method": "r²SCAN", "program": "dft", "energy_above_hull_meV_per_atom": 5, "magnetic_order": "none"}, "notes_on_the_results": {"notes": ["Relaxed in a learned potential, the crystal itself gains a little by distorting, which may have lowered this surface energy by up to 0.04 J/m².", "The surface stress isn't converged with thickness: a thinner slab gives 1.0 N/m.", "Another cut of this face, which the learned potential puts about as low or lower, wasn't calculated to the end or failed a check."]}, "run_times": {"this_property": ["The learned potential PET-OMat, first guess at the structure, which DFT may not use (14 atoms): 13 s on 4 vCPUs (AMD EPYC).", "The learned potential PET-OMat, screening and relaxations of candidate slabs, 3 runs (at most 128 atoms): from 3.7 min (1 face) to 15 min (14 faces) on 16 vCPUs (Intel Xeon), summing to 23 min.", "r²SCAN single point, 16 runs: from 9 s (28 atoms, 36 k-points) to 3.5 min (70 atoms, 66 k-points, cell with vacuum) on 16 vCPUs (AMD EPYC), summing to 12 min.", "r²SCAN single point, 3 runs (14 atoms): from 11 s (72 k-points) to 14 s (84 k-points) on 4 vCPUs (AMD EPYC), summing to 37 s.", "r²SCAN relaxation in a fixed cell, 9 runs (cell with vacuum): from 27 s (42 atoms, 12 k-points, 6 steps) to 2.2 min (140 atoms, 4 k-points, 10 steps) on 16 vCPUs (AMD EPYC), summing to 11 min.", "r²SCAN single point with band energies, 4 runs (cell with vacuum): from 53 s (70 atoms, 12 k-points, bands at 29 k-points) to 2.9 min (140 atoms, 8 k-points, bands at 22 k-points) on 16 vCPUs (AMD EPYC), summing to 6.7 min.", "r²SCAN single point with band energies, 2 runs (14 atoms, 48 k-points, bands at 1 k-point): 8 to 9 s each on 4 vCPUs (AMD EPYC).", "HSE06 single point with band energies (14 atoms, 48 k-points, bands at 1 k-point): 12 s on 16 vCPUs (AMD EPYC).", "HSE06 single point, 2 runs (cell with vacuum): 65 s (42 atoms, 6 k-points) and 66 s (56 atoms, 3 k-points) on 16 vCPUs (AMD EPYC).", "Together these used 15 vCPU-hours.", "These runs were for 6 cuts of its faces together."]}}